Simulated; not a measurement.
{"subject": "Diffusion of one Hf adatom on Ge(100)-(2×1), with one H on each dimer atom", "series": ["Adatoms on Ge(100)-(2×1), with one H on each dimer atom, in which the adatom changes"], "substrate": "The cell has Ge₅₆H₂₄ and one adatom, in 11.31 × 11.31 Å at 90°, and is 26.2 Å high. The slab was cut from the bulk crystal, with 7 atomic layers and an H-capped back. The lowest 2 layers and their H are held. Its lattice constants are r²SCAN+rVV10's. The clean slab was relaxed in each semilocal method, also from one random shake, which found nothing lower by over 0.02 eV.", "method": {"r²SCAN+rVV10": "Plane-wave PAW in the DFT code, with a cutoff of 510 eV (the middle of a smooth one), 2 × 2 k-points shifted off Γ, Gaussian smearing of 0.01 eV extrapolated to zero, and a dipole correction. Spin is collinear, with a free moment. Each site and saddle is converged to 0.03 eV/Å on DFT's own forces, and each saddle's DFT curvature along its path is negative or nearly zero, unless a doubt says otherwise. Forces had an SCF tolerance of 1e-6 eV an atom, which is looser than the default. Each energy had the default, and the program's search for lower electronic states.", "rev-vdW-DF2": "Converged in the same way in the same cell, with a cutoff of 510 eV. r²SCAN+rVV10's points didn't give its barriers, so it had a search of its own, from those paths.", "PBEsol": "Converged in the same way in the same cell, with a cutoff of 510 eV. r²SCAN+rVV10's points didn't give its barriers, so it had a search of its own, from those paths.", "HSE06+D3(BJ)": "Single points on r²SCAN+rVV10's structures, at 510 eV, with the search for lower electronic states. D3 has its published weights, under which its coefficients can jump along a path, so the barriers are HSE06's without it. Only each route's highest saddle was repeated.", "search": "The learned potential PET-MAD-S v1.6.0, corrected to this case's 319 r²SCAN+rVV10 points, proposed the structures. From 16 unlike places it found 25 sites and traced 80 paths between sites. Exchange with the surface's atoms isn't covered. Every energy here is DFT's, but which sites a saddle joins, and the stability of each point in other directions, rest on that corrected potential. Two uncorrected potentials also relaxed starts on and between the surface's caps. DFT tried 3 proposals of theirs, which gave no site under the lowest until then. Routes that stop at a minimum beneath the surface weren't sought.", "left_out": "The energies have no zero-point or thermal part, and no spin–orbit coupling. The cell is neutral, and the surface has no defects but those named."}, "known_errors": ["Against 87 measured barriers on flat faces, mostly of metals, r²SCAN+rVV10's median error is 26% (0.08 eV), more often too high than too low, which misses our mark of 20%. Between cases that share an adatom or a substrate and differ by over 0.1 eV, it has the right order in 169 of 186 pairs, with a mean error of 47% of the mean difference. The measurements have errors too, and those of different laboratories sometimes differ severalfold. Only 9 of them aren't on metals (Ge(001), Si(001), TiO2(110), graphene), and there the median error is 31% (0.09 eV), or 26% in PBEsol.", "Against 26 measured adsorption energies of metal atoms, nearly all on metals, r²SCAN+rVV10's median error is 26% (0.53 eV; always guessing the measured median gives 15%), and it binds too strongly in 21. That misses our mark of 10%.", "A harder search from other starts, begun on another potential, was made for 19 random cases of this sort (4 slower ones, on the less symmetric faces above all, had not ended, and may do worse). It changed 1 of 18 barriers by over 0.03 eV (+0.12 eV), and 3 more had a value in only one of the searches. Rearranged structures are only met by chance, and it met one over 0.1 eV below the usual search's lowest in 4 of those cases. In one its lowest site was 0.1 eV (3%) lower.", "Thicker or wider slabs of this sort weren't tried with an adatom."], "meanings": "An adsorption energy is from the clean slab and the free atom, and is negative where the atom binds. A barrier for hopping is the highest saddle on the lowest route that was found from the adatom's lowest site to a copy of it, less that site's energy. A structure counts as rearranged, and not as a site, if an atom of the slab has left its place, or if the adatom lies over 2 Å below where it would touch the slab from above (by covalent radii). Hydrogen isn't counted in that height, and at a site the hydrogens may have turned, and one may have left its atom, by up to 4.2 Å.", "doubts": ["Some of these results are doubtful; see the notes after them."], "energies_eV": {"barrier for hopping, in the easiest direction": {"r²SCAN+rVV10": 0.946, "HSE06": 1.0}, "adsorption energy": {"r²SCAN+rVV10": -5.078, "rev-vdW-DF2": -5.066, "PBEsol": -5.427, "HSE06+D3(BJ)": -4.914}, "adsorption energy in the rearranged structure": {"r²SCAN+rVV10": -5.19}}, "not_found": ["rev-vdW-DF2 has no barrier for hopping in the easiest direction, as its search ended with no route whose site and highest saddle it had both matched to converged ones.", "PBEsol has no barrier for hopping in the easiest direction, as its search ended with no route whose site and highest saddle it had both matched to converged ones.", "r²SCAN+rVV10 has no barrier for hopping in any other direction, as its search ended at its limit of paths or time with no route for that."], "agreement_between_methods": ["The barrier for hopping spans 0.054 eV among these 2 methods, or 6% of their mean size.", "The adsorption energy spans 0.513 eV among these 4 methods, or 10% of their mean size.", "They agree on the sign of each energy that more than one of them gives."], "routes_in_r²SCAN+rVV10": {"barrier for hopping, in the easiest direction": "The route runs along the dimer rows. On the corrected potential the route has 6 moves, of 0.6, 0.1, 0.3, 2.9, 0.3 and 0.1 Å, and advances by (-2.8, -2.8) Å. A move of under 0.3 Å is the surface's own rearrangement, such as a dimer's flip. At its highest saddle it is mostly the surface's atoms that move."}, "sites_and_saddles_in_r²SCAN+rVV10": {"lowest site": {"nearest_neighbours_A": "1 H at 1.82, 1 Ge at 2.65, 2 Ge at 2.70, 1 Ge at 2.79, 1 Ge at 2.82, 1 H at 2.95, 1 Ge at 2.96", "height_over_the_clean_slab's_outermost_atom_A": -0.65, "most_displaced_atom_of_the_slab": "H, by 2.97 Å, with its neighbours 1 Hf at 1.82 Å", "adatom's_Bader_charge_e": 1.81, "adatom's_Hirshfeld_moment_muB": 0.0, "highest_filled_and_lowest_empty_level_at_the_sampled_k_points_from_the_vacuum_eV": {"r²SCAN+rVV10": [-5.35, -4.0], "HSE06+D3(BJ)": [-5.5, -3.78]}, "atoms_around_the_adatom_A": "Hf 0.00 0.00 0.00; H -0.08 -0.10 1.81; Ge -0.13 2.59 -0.54; Ge -2.57 -0.67 -0.48; Ge 2.65 -0.18 -0.50; Ge -0.67 -2.56 -0.88; Ge -1.52 1.09 -2.11; H -0.15 -2.89 0.56; Ge 1.31 -1.60 -2.12; Ge -0.08 -0.22 -3.59; H -1.28 3.57 -0.20; H 3.62 -1.29 -0.03"}, "saddle of the hop in the easiest direction": {"energy_over_the_lowest_site_eV": 0.946, "nearest_neighbours_A": "1 H at 1.82, 1 H at 2.00, 1 H at 2.31, 1 Ge at 2.69, 1 Ge at 2.70, 1 Ge at 2.78, 1 Ge at 2.90, 1 Ge at 2.91, 1 Ge at 2.95", "height_over_the_clean_slab's_outermost_atom_A": -0.85, "most_displaced_atom_of_the_slab": "H, by 3.13 Å, with its neighbours 1 Hf at 1.82 Å", "adatom's_Bader_charge_e": 1.77, "adatom's_Hirshfeld_moment_muB": 0.0, "highest_filled_and_lowest_empty_level_at_the_sampled_k_points_from_the_vacuum_eV": {"r²SCAN+rVV10": [-5.0, -4.02], "HSE06+D3(BJ)": [-5.11, -3.81]}, "adatom's_rough_share_of_the_motion_along_the_path": 0.02, "atoms_around_the_adatom_A": "Hf 0.00 0.00 0.00; H 0.03 -0.10 1.82; H 0.35 1.90 0.51; H 2.11 -0.36 0.88; Ge 2.58 -0.43 -0.63; Ge -1.66 0.97 -1.89; Ge -2.66 -0.80 -0.17; Ge -0.83 -2.72 -0.57; Ge 1.12 -1.88 -1.92; Ge -0.71 2.84 -0.34; H -0.29 -3.22 0.79; Ge -0.20 -0.37 -3.37"}, "rearranged structure": {"energy_over_the_lowest_site_eV": -0.112, "place": "beneath the surface", "nearest_neighbours_A": "1 H at 1.82, 1 H at 2.00, 1 H at 2.01, 1 Ge at 2.75, 1 Ge at 2.81, 1 Ge at 2.83, 2 Ge at 2.84, 1 Ge at 2.87, 1 Ge at 2.90, 1 Ge at 2.92", "height_over_the_clean_slab's_outermost_atom_A": -2.24, "most_displaced_atom_of_the_slab": "H, by 3.23 Å, with its neighbours 1 Hf at 1.82 Å", "adatom's_Bader_charge_e": 1.73, "adatom's_Hirshfeld_moment_muB": 0.0, "highest_filled_and_lowest_empty_level_at_the_sampled_k_points_from_the_vacuum_eV": {"r²SCAN+rVV10": [-5.19, -3.89]}, "atoms_around_the_adatom_A": "Hf 0.00 0.00 0.00; H -1.10 -1.09 0.96; H -0.61 0.87 1.70; H 0.85 -0.64 1.70; Ge -1.37 -1.40 -1.93; Ge -1.76 1.91 1.07; Ge 0.03 -2.81 -0.32; Ge -2.82 -0.08 -0.27; Ge 1.94 -1.76 1.11; Ge 1.47 1.45 -1.99; Ge 0.04 2.87 -0.46; Ge 2.89 0.02 -0.45; Ge 0.04 0.01 -3.37"}}, "in_the_other_searches": {"rev-vdW-DF2": {"lowest site": {"nearest_neighbours_A": "1 H at 1.83, 1 Ge at 2.66, 2 Ge at 2.71, 1 Ge at 2.79, 1 Ge at 2.81, 1 Ge at 2.96", "size_of_the_adatom's_moment_muB": 0.0}}, "PBEsol": {"lowest site": {"nearest_neighbours_A": "1 H at 1.83, 1 H at 2.33, 1 Ge at 2.66, 2 Ge at 2.68, 1 Ge at 2.71, 1 Ge at 2.83, 1 Ge at 2.89", "size_of_the_adatom's_moment_muB": 0.0}}}, "clean_surface": {"band_edges_on_a_Γ_centred_2x2_mesh_from_the_vacuum_eV": {"r²SCAN+rVV10": [-4.9, -3.54], "HSE06+D3(BJ)": [-5.07, -3.34]}, "the_same_at_the_k_points_of_the_adatom's_runs,_which_can_miss_the_edges": {"r²SCAN+rVV10": [-4.93, -3.54], "HSE06+D3(BJ)": [-5.11, -3.32]}}, "free_atom": {"moment_muB": {"r²SCAN+rVV10": 2.0, "rev-vdW-DF2": 2.0, "PBEsol": 2.0, "HSE06+D3(BJ)": 2.0}}, "notes_on_the_results": {"doubts": ["The search in r²SCAN+rVV10 ended with a site or path that DFT hadn't converged and that might change a barrier.", "The search in r²SCAN+rVV10, rev-vdW-DF2 and PBEsol stopped at its limit of paths or time, with rival routes untraced, so a barrier may be too high, and the direction that is called the easiest is only the easiest that was found.", "The search met a structure in which the atom has gone beneath the surface, or displaced or reacted with its atoms, and which is 0.11 eV lower in r²SCAN+rVV10. So any barriers are those of a metastable adatom, and the barrier to that structure, which wasn't calculated, may be lower.", "In r²SCAN+rVV10 a path between sites that is lower than the hop leads down into a rearranged structure, on the corrected potential. It wasn't counted as a hop, so the atom may well sink or react before it hops, and no rates are given.", "At the lowest site one Ge–H bond has gone from 1.54 to 3.43 Å, with that H 1.82 Å from the adatom. So the adsorption energy includes a partial or whole reaction with the surface, and a hop may break and remake such bonds. Routes on which the atom carries that H away weren't counted, and may be far easier."]}, "run_times": ["r²SCAN+rVV10 relaxation of a clean slab (80 atoms): 104 s on 16 vCPUs (AMD EPYC).", "search for sites and paths on the learned potential PET-MAD-S v1.6.0 (81 atoms): 1,322 s on 8 vCPUs (AMD EPYC).", "r²SCAN+rVV10 single points that steer the search in the DFT code, 104 runs (81 atoms): 13 to 38 s each on one H100.", "search for sites and paths on the learned potential PET-MAD-S v1.6.0, corrected to the DFT points so far, 14 runs (81 atoms): 2,569 to 8,283 s each on 16 vCPUs (AMD EPYC, Intel Xeon).", "r²SCAN+rVV10 points that settle a minimum, and its search for lower states, in the DFT code, 11 runs (81 atoms): 31 to 123 s each on one H100.", "r²SCAN+rVV10 points that settle a saddle, and its search for lower states, in the DFT code, 16 runs (81 atoms): 32 to 95 s each on one H100.", "search for sites between the caps, on the learned potential PET-MAD-S v1.6.0 (81 atoms): 163 s on 16 vCPUs (AMD EPYC).", "search for sites between the caps, on the learned potential PET-OMat-S v1.0.0 (81 atoms): 87 s on 16 vCPUs (Intel Xeon).", "r²SCAN+rVV10 single point of a clean slab, with the search for lower states, in the DFT code (80 atoms): 138 s on 16 vCPUs (AMD EPYC).", "r²SCAN+rVV10 states of a free atom in the DFT code (1 atoms): 101 s on 8 vCPUs (AMD EPYC).", "r²SCAN+rVV10 single point of a clean slab, for its band edges, in the DFT code (80 atoms): 9 s on one H200.", "rev-vdW-DF2 relaxation of a clean slab, 2 runs (80 atoms): 44 to 374 s each on 16 vCPUs (AMD EPYC 9755, Intel Xeon 6975P-C).", "rev-vdW-DF2 single point of a clean slab, with the search for lower states, in the DFT code (80 atoms): 160 s on 16 vCPUs (AMD EPYC).", "rev-vdW-DF2 states of a free atom in the DFT code (1 atoms): 42 s on 8 vCPUs (AMD EPYC).", "rev-vdW-DF2 points that settle a minimum, and its search for lower states, in the DFT code, 2 runs (81 atoms): 35 to 57 s each on one H100.", "rev-vdW-DF2 points that settle a saddle, and its search for lower states, in the DFT code, 3 runs (81 atoms): 37 to 67 s each on one H100.", "rev-vdW-DF2 single points that steer the search in the DFT code, 12 runs (81 atoms): 18 to 28 s each on one H100.", "PBEsol relaxation of a clean slab, 2 runs (80 atoms): 28 to 129 s each on 16 vCPUs (Intel Xeon).", "PBEsol single point of a clean slab, with the search for lower states, in the DFT code (80 atoms): 98 s on 16 vCPUs (Intel Xeon).", "PBEsol states of a free atom in the DFT code (1 atoms): 37 s on 8 vCPUs (AMD EPYC).", "PBEsol points that settle a minimum, and its search for lower states, in the DFT code, 2 runs (81 atoms): 46 to 107 s each on one H100.", "PBEsol points that settle a saddle, and its search for lower states, in the DFT code, 3 runs (81 atoms): 40 to 63 s each on one H100.", "PBEsol single points that steer the search in the DFT code, 12 runs (81 atoms): 15 to 31 s each on one H100.", "HSE06+D3(BJ) single point of a clean slab, with the search for lower states, in the DFT code (80 atoms): 1,901 s on 32 vCPUs (AMD EPYC 9755).", "HSE06+D3(BJ) states of a free atom in the DFT code (1 atoms): 104 s on 8 vCPUs (AMD EPYC).", "HSE06+D3(BJ) single point of a clean slab, for its band edges, in the DFT code (80 atoms): 112 s on 32 vCPUs (AMD EPYC 9755).", "HSE06+D3(BJ) single points, with the search for lower states, in the DFT code (81 atoms): 61 s on one H100."]}